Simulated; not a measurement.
{"step": "SiCl2(CH3)2* → SiCl(CH3)2* + Cl*", "face": "Ru(0001)", "about": "Part of a network of reactions for the thermal atomic layer deposition of Ru on itself. The slab was cut from the crystal at rev-vdW-DF2's lattice (a = 2.711, c = 4.276 Å), and is 6.4 Å thick, with its lowest 50% of atoms held. In rev-vdW-DF2's tests of this slab with Cl, CO and an adatom, a finer k-mesh than the energies' moved an energy of adsorption by up to 0.01 eV (0.5%), a wider cell (where the site was the same) by 0.01 eV (0.6%), and more held layers by 0.07 eV (3.3%), where the percentages are of those energies' mean size.", "method": "Plane-wave PAW DFT in our DFT code. rev-vdW-DF2 made the structures and vibrations, from starts that learned potentials proposed, and r²SCAN+rVV10, optB88-vdW and RPBE are single points on those structures. optB88-vdW is close kin to rev-vdW-DF2, so their agreement shows little, and RPBE has no dispersion, so it binds large fragments too weakly. A star marks what is adsorbed. Each fragment is alone in its cell on a clean face, where a film that grows is crowded and rough. Energies are electronic, with no zero-point energy unless they say so. The slab is Ru64, with its lowest 32 atoms held, in a cell of 1.02 nm² by 25 Å, with a dipole correction. Its k-mesh is 2×2 shifted for structures and 3×3 shifted for energies, which are extrapolated from a Gaussian smearing of 0.2 eV. Each energy had a search for lower electronic states. rev-vdW-DF2's also tested for a magnet, and the other methods have spin only where it found one. Wavenumbers are with the slab held still, so by the reduced mass the stretch of a bond to one of its atoms is too low, by up to about half where that atom is much the lighter. Reactants and products are each at their lowest found, and apart, from runs that aren't among those timed here. For a metal complex that any cycle doses, a whole silane, H2, O2, O3 and N2O, that is only among the forms in which it lands from the gas. Free molecules and solids were relaxed in rev-vdW-DF2 too, in cells and meshes of their own, and each method has one cutoff for them and the slab. Atoms count as bonded within 1.22 times the sum of their covalent radii plus 0.1 Å, and hollows of different stacking aren't told apart.", "search": "The learned potential PET-MAD began 18 scans and 40 guesses with the bonds half made, and refined the lowest, which it also tried at 24 other places. Another learned potential climbed from 32 copies of the lowest tops. DFT tried 5 of the lowest paths, and a lower one may exist. Moves between sites and conformers are taken to be faster than the step. One calculator jumped between all these structures, which is the likely cause of any warning on its trajectory's energy.", "known_errors": ["Against 15 barriers of small molecules on Ru, Rh, Ir and NiAl, derived from measurements (three are those of functionals that match molecular beams, one of them RPBE), the mean absolute error was 0.41 eV (46% of the mean size) in rev-vdW-DF2, 0.50 (55%) in r²SCAN+rVV10, 0.35 (39%) in optB88-vdW and 0.16 (18%) in RPBE. On average rev-vdW-DF2 put the 7 from the gas 0.56 eV (77%) too low, the 5 splittings on the surface 0.29 eV (31%) too low and the 3 recombinations 0.28 eV (22%) too high. In rev-vdW-DF2, 29 differences between them of over 0.2 eV (0.87 on average) were 58% off, and 86% had the right sign. So rev-vdW-DF2 missed our pass mark (0.2 eV and 25%, with differences under 50% off and 85% right in sign). RPBE met it. Trends between faces are barely tested. No measured case had a halogen, a precursor or a large ligand, or was on Mo or a silicide.", "A random 162 steps were searched again on PET-MAD alone, about three times as hard and from another seed. In rev-vdW-DF2 its top was over 0.1 eV lower (about 14% of a typical barrier) in 24, and that much higher in 11. Only 10 of the lower ones were converged saddles that lead to the products, and those were at most 0.5 eV lower.", "As a test of the program alone, VASP made r²SCAN+rVV10 single points on the same structures for 1099 steps of smaller fragments without spin. Its barriers differed from our DFT code's by a mean 0.004 eV (0.6% of their mean size), and by at most 0.03."], "outcome": "The top is a saddle that was converged on DFT's forces, with a negative curvature along its mode. DFT relaxations from its two sides gave the structures before and after it. Those could stop at 0.05 eV/Å, so either may be a shelf and no true minimum.", "top_above_the_reactants_eV": {"r²SCAN+rVV10": 0.68, "optB88-vdW": 0.67, "RPBE": 0.72}, "top_above_the_free_molecule_eV": {"r²SCAN+rVV10": -0.24, "RPBE": 1.2, "signs": "differ, but only by RPBE's"}, "reaction_energy_eV": {"rev-vdW-DF2": -1.7, "r²SCAN+rVV10": -1.82, "optB88-vdW": -1.59, "RPBE": -1.37, "range": "0.45 eV, 28% of their mean size (0.23 eV without RPBE)", "signs": "agree"}, "rates": {"about": "By transition-state theory, at kT/h over the highest in free energy of the top and the two sides, with no tunnelling, diffusion or count of equivalent paths. Where two fragments meet, a constant is per site, and is to be multiplied by both coverages. The adsorbate's atoms vibrate harmonically on a rigid slab, with imaginary modes and those under 50 cm⁻¹ raised to that, which understates the entropy of what is loosely bound.", "°C": [200, 300, 400], "forward": {"rev-vdW-DF2_zero_point_change_to_the_top_eV": -0.03, "rev-vdW-DF2_prefactor_over_the_top_at_300_°C_per_s": "2.0e+12", "log10_rate_constant_per_s": {"rev-vdW-DF2": [6.2, 7.3, 8.0], "r²SCAN+rVV10": [5.3, 6.5, 7.4], "optB88-vdW": [5.5, 6.7, 7.6], "RPBE": [4.9, 6.2, 7.1], "range": [1.3, 1.1, 0.9], "range_without_RPBE": [0.9, 0.8, 0.6]}}, "backward": {"rev-vdW-DF2_zero_point_change_to_the_top_eV": -0.01, "rev-vdW-DF2_prefactor_over_the_top_at_300_°C_per_s": "6.2e+12", "log10_rate_constant_per_s": {"rev-vdW-DF2": [-11.6, -7.3, -4.3], "r²SCAN+rVV10": [-13.7, -9.1, -5.8], "optB88-vdW": [-11.1, -6.9, -4.0], "RPBE": [-9.4, -5.5, -2.8], "range": [4.3, 3.6, 3.0], "range_without_RPBE": [2.6, 2.2, 1.8]}}, "from_the_gas": {"about": "Of an ideal gas that is trapped at every collision, and then either leaves or takes this step, on 15 sites a nm².", "collisions_per_site_and_s_at_10_Pa": [7100.0, 6500.0, 6000.0], "log10_chance_per_collision": {"rev-vdW-DF2": [-3.3, -3.3, -3.3], "r²SCAN+rVV10": [-1.8, -2.1, -2.2], "optB88-vdW": [-3.3, -3.3, -3.3], "RPBE": [-17.1, -14.7, -13.0], "range": [15.3, 12.6, 10.8], "range_without_RPBE": [1.5, 1.2, 1.1]}}}, "in_rev-vdW-DF2": {"apart": {"SiCl2(CH3)2*": "Cl to 1 Ru (×2)", "SiCl(CH3)2*": "Si to 1 Ru; Cl to 1 Ru", "Cl*": "Cl to 3 Ru"}, "along_the_path": {"before": {"eV_against_the_top_on_the_structures_mesh": -0.56, "parting_Si5–Cl10_Å": 2.14, "bonded": "Cl to 1 Ru"}, "top": {"eV_against_the_top_on_the_structures_mesh": 0.0, "parting_Si5–Cl10_Å": 2.4, "bonded": "Cl to 3 Ru"}, "after": {"eV_against_the_top_on_the_structures_mesh": -2.31, "parting_Si5–Cl10_Å": 4.36, "bonded": "Si to 1 Ru; Cl to 3 Ru; Cl to 1 Ru"}}, "at_the_top": {"bonds_to_the_slab_Å": {"Cl10–Ru(s)": [2.48, 2.57, 2.6]}, "own_bonds_Å": {"C1–Si5": 1.87, "Si5–C6": 1.86, "Si5–Cl10": 2.4, "Si5–Cl11": 2.08}, "bader_charge_e": -0.09, "bader_charges_e": {"C1": -0.74, "Si5": 2.5, "C6": -0.76, "Cl10": -0.58, "Cl11": -0.74}, "work_function_eV": {"clean": 5.3, "with_it": 4.59}, "d_band_centre_of_the_bonded_atoms_when_clean_eV": -1.46, "largest_move_of_a_slab_atom_Å": 0.07, "wavenumbers_cm-1": "127i 23 34 46 95 99 123 127 165 189 210 231 232 264 459 638 677 730 769 779 829 1216 1234 1358 1368 1378 1381 2880 2901 2957 2974 3019 3037", "structure_Å": "C1 0.00 0.00 3.22; H2 0.70 -0.80 2.93; H3 0.14 0.86 2.54; H4 0.23 0.32 4.25; Si5 -1.78 -0.57 3.24; C6 -3.05 0.76 3.51; H7 -4.06 0.34 3.62; H8 -2.77 1.29 4.43; H9 -3.05 1.49 2.68; Cl10 -3.13 -2.12 2.01; Cl11 -1.82 -1.88 4.86; Ru(s) -1.65 -1.35 0.06; Ru(s) -3.02 -3.76 0.00; Ru(s) -4.40 -1.36 0.01"}}, "notes": ["SiCl2(CH3)2* is taken as it lands from the gas, with no full bond from its Si to the slab. A form with one may be much lower, and may be the one in which it lands on another face.", "In RPBE the reactant lies above the free molecule at this structure, so that method's rates here mean little."], "run_times": ["a search for a fragment's poses with the learned potential PET-MAD (75 atoms): 479 s on 16 vCPUs (AMD EPYC).", "a search for a step's saddles with the learned potential PET-MAD (75 atoms): 1,692 s on 16 vCPUs (Intel Xeon).", "rev-vdW-DF2 search for a saddle and its ends in our DFT code, with the learned potential PET-MAD choosing the steps, 2 runs (75 atoms): 672 to 6,647 s each on 16 vCPUs (AMD EPYC, Intel Xeon).", "rev-vdW-DF2 relaxation of a slab in our DFT code (64 atoms): 29 s on 16 vCPUs (AMD EPYC).", "rev-vdW-DF2 single point on a slab in our DFT code, with a search for lower electronic states, 3 runs (64 to 75 atoms): 18 to 1,049 s each on 16 vCPUs (AMD EPYC, Intel Xeon).", "r²SCAN+rVV10 single point on a slab in our DFT code, with a search for lower electronic states, 2 runs (64 to 75 atoms): 115 to 534 s each on 16 vCPUs (AMD EPYC, Intel Xeon).", "optB88-vdW single point on a slab in our DFT code, with a search for lower electronic states, 2 runs (64 to 75 atoms): 35 to 83 s each on 16 vCPUs (AMD EPYC, Intel Xeon).", "RPBE single point on a slab in our DFT code, with a search for lower electronic states, 2 runs (64 to 75 atoms): 31 to 77 s each on 16 vCPUs (AMD EPYC, Intel Xeon).", "searches for saddles and their ends with a learned potential, and not DFT (75 atoms): 19 s on one shared H100.", "rev-vdW-DF2 force constants of an adsorbate by finite differences in our DFT code, 2 runs (75 atoms): 459 to 880 s each on 16 vCPUs (AMD EPYC)."]}